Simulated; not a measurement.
{"formula": "LaPdPt4", "space_group": "F-43m", "property": "orbital make-up of the electronic states", "method": {"name": "r²SCAN, with Löwdin's projections of the states", "program": "our DFT code", "known_error": "In our tests on 61 crystals, our DFT code and VASP agreed within 0.05 eV on a centre and 1 point on a share nine times in ten, but another choice of orbitals often changes a share by 10 to 60% of itself, and typically moves a centre by 0.1 eV, or by 0.3 for an early metal's d and 0.7 for a metal's p."}, "notes": ["Our DFT code projects the states on free atoms' orbitals, made orthogonal by Löwdin's method, and our own script averages over energy, so counts and shares are approximate.", "A shell's centre is the mean energy of the middle 80% of its filled states, over all its element's atoms, and its marks are the means around their 10% and 90% points. Its count includes its share of the bonds, so a formally empty shell has one too.", "Energies are from the Fermi level, and states are counted down to −12 eV, or −17 for La 5d. A shell may have gaps between its marks, so its centre is a mean and needn't be a level. Weight in a distant band can pull a mark far out, and the centre too.", "Densities of states are of both spins, and are converged to about 5%, except beside narrow peaks and in dips. Those at the Fermi level are averaged over about 0.1 eV, so beside a steep edge they take in its tail.", "The rest of the states lies in shells that aren't named, such as most elements' outer s, or in no orbital, as between the atoms. Most metals' empty p shells aren't projected on, so their neighbours' counts and shares take in part of that weight.", "The d shell of La is wide enough to take in part of the neighbours' states, so its weight in the filled states and at the Fermi level can be too high.", "The f shell of La is empty in the free atom, so its count is mixed in from other states, and its weight in the filled states and at the Fermi level depends much on the projection.", "These states are calculated without spin–orbit coupling, which would split Pt 5d."], "structure": {"cell": {"a": 7.591}, "sites": [["La", "4a", 0, 0, 0], ["Pd", "4c", 0.25, 0.25, 0.25], ["Pt", "16e", 0.6245, 0.6245, 0.6245]], "relaxed_in": "r²SCAN", "starting_structure": "a calculated one from the Alexandria database"}, "values": {"filled_shells": {"La 5d": {"electrons_per_atom": 2.1, "centre_eV": -3.18, "lower_mark_eV": -5.7, "upper_mark_eV": -0.7}, "La 4f": {"electrons_per_atom": 0.2, "centre_eV": -2.24, "lower_mark_eV": -4.7, "upper_mark_eV": -0.6}, "Pd 4d": {"electrons_per_atom": 9.5, "centre_eV": -1.55, "lower_mark_eV": -3.5, "upper_mark_eV": -0.6}, "Pt 5d": {"electrons_per_atom": 8.9, "centre_eV": -3.21, "lower_mark_eV": -5.4, "upper_mark_eV": -1.0}}, "states_at_the_fermi_level_per_eV_per_atom": 0.39, "mean_states_per_eV_per_atom_in_ranges_from_the_fermi_level": {"−1.5 to 0 eV": 1.47, "−0.3 to 0 eV": 0.41, "0 to 0.3 eV": 0.81, "0 to 1.5 eV": 0.38}, "shares_at_the_fermi_level_percent": {"Pt 5d": 58, "La 5d": 16, "Pd 4d": 8, "La 4f": 1, "the rest": 18}, "states_at_the_fermi_level_per_eV_per_atom_of_its_element": {"La 5d": 0.38, "La 4f": 0.024, "Pd 4d": 0.18, "Pt 5d": 0.34}}, "ground_state": {"method": "r²SCAN", "program": "our DFT code", "energy_above_hull_meV_per_atom": 61, "magnetic_order": "none"}, "notes_on_the_results": {"notes": ["Within 1.5 eV of the Fermi level the density of states, per eV and atom and averaged over about 0.1 eV, is highest (2.48) at −0.95 eV. It stays above half of that from −2.98 to −0.53 eV, which reaches beyond those 1.5 eV. Within 1.5 eV of the Fermi level it is lowest (0.11) at +1.15 eV.", "The remaining notes are on the crystal's structure and ground state.", "The crystal lies 61 meV per atom above another structure of this formula, one built by analogy with a form of CePdPt₄, in space group P-6m2."]}, "run_times": {"this_property": ["Our DFT code, r²SCAN single point with density of states (6 atoms, 8×8×8 k-mesh, 15×15×15 k-mesh for the density of states): 58 s on 4 vCPUs (Intel Xeon)."]}}